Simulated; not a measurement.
{"property": "how strain changes a hop's barrier", "host": "β-Ga2O3", "formula": "Ga2O3", "defect": "an interstitial N", "symbol": "N_i", "method": "Plane-wave PAW DFT, in a supercell of 170 sites with one k-point away from Γ, Gaussian smearing of 0.01 eV and no symmetry, at 0 K and without vibrations, dispersion or spin–orbit coupling. The starts are the lowest form and the highest saddle of the lowest path for long-range travel that a search with elastic bands had found in r²SCAN, without strain and with an older build. r²SCAN relaxed the atoms to 0.005 eV/Å without strain, and to 0.01 at each strain of the series. The saddle, to twice those forces, came from a minimum-mode search that tested its curvature and order once but not its ends, and was mostly followed by relaxations across that mode and our own Newton steps along it. HSE06 and PBEsol each moved the atoms again, without strain. Each method has its own lattice and elastic constants, and its cutoff's middle is 570 eV in r²SCAN, 510 eV in HSE06 and 510 eV in PBEsol. Each relaxed cell was searched for lower electronic states. A strained one starts from the unstrained structure and magnetic order, so another form may come lower under strain. Dipoles come from the stress less the perfect supercell's, averaged over the defect's own symmetry. Charged formation energies have Kumagai and Oba's correction, with r²SCAN's static permittivity and its slope in the strain. Their dipoles take the band edge's own slope, in place of the program's estimated offset. A barrier is a plain difference of energies.", "known_error": "This kind missed its check against measurements. The main methods missed five measured migration volumes, all small, by 93% of their mean size on average. Only one was in a host with a gap, germanium, where r²SCAN has the right sign but over twice the size. No saddle's anisotropy was checked. A migration volume can depend on the supercell's size, mostly in oxides and Ge. In r²SCAN a larger supercell changed 13 of 77 migration volumes by over 10% and 0.5 Å³, with a median of 19% among those. Ten of them were among the 32 in oxides, and two among the five in Ge.", "definitions": "Strain and stress are positive in tension. The conventional cell's a lies along x and its b in the plane of x and y, and tensors are listed as xx, yy, zz, yz, xz and xy. The elastic dipole is minus the formation energy's slope in the strain, with the atoms' chemical potentials fixed. The relaxation volume is that energy's slope in the pressure, where 1 Å³ is 6.24 meV/GPa. It's the crystal's change of volume at a fixed number of sites. An atom's listed neighbours are only its nearest, and may leave out bonds that are over about a tenth longer. A charged defect's values depend on where its electrons go, and have the Fermi level tied to the valence band's top unless they name the conduction band. Where a strain splits either edge, dipoles and slopes take its mean. The barrier is the saddle's energy over the lowest form's, which needn't lie beside it, and leaves out the defect's formation. The migration dipole is the saddle's less the mean over the lowest form's orientations, and a positive migration volume means that pressure raises the barrier. Under biaxial strain the crystal is a film on the named plane with a free face, and under uniaxial stress a bar along the named direction with free sides, both by linear elasticity.", "notes": ["Another form lay within 0.15 eV of the lowest, and could fall below it under strain.", "This charge needn't be the stable one at a given Fermi level.", "Without strain, one such path runs only along one line, or any equivalent one, and the search found none as low that spreads further.", "At a biaxial strain of +2% in r²SCAN, the lowest form may have changed its form, as an atom moved 0.40 Å."], "host_crystal": {"space_group": "C2/m", "a_b_c_Å": {"r²SCAN": [12.256, 3.04, 5.809], "HSE06": [12.279, 3.042, 5.808], "PBEsol": [12.279, 3.047, 5.81]}, "β_in_r²SCAN_degrees": 103.8, "volume_per_atom_Å3": {"r²SCAN": 10.51, "HSE06": 10.53, "PBEsol": 10.56}, "bulk_modulus_GPa": {"r²SCAN": 181, "HSE06": 181, "PBEsol": 168}, "elastic_constants_in_r²SCAN_GPa": {"C11": 243, "C12": 126, "C13": 138, "C15": -20, "C22": 355, "C23": 84, "C25": 13, "C33": 355, "C35": 9, "C44": 55, "C46": 19, "C55": 74, "C66": 99}, "band_gap_eV": {"r²SCAN": 3.02, "HSE06": 4.19, "PBEsol": 2.23}, "gap_under_pressure_meV_per_GPa": {"r²SCAN": 45.0, "HSE06": 46.3, "PBEsol": 45.6}}, "lowest_form": {"charge": 3, "net_spin_μB": 0, "structure_in_r²SCAN": {"point_group_within_0.1_Å": "1", "in_words": "One N lies between the sites, with 2 O at 1.21 to 1.34 Å. One Ga lies between the sites, with 3 O at 1.80 to 1.83 Å. A site of Ga, which in the perfect crystal has 4 neighbours at a mean 1.84 Å, is empty, with 4 O at 1.83 to 1.98 Å from its middle. The host's other largest moves are O by 0.77 Å, Ga by 0.35 Å, Ga by 0.32 Å and Ga by 0.30 Å.", "nearest_atoms_Å": ["Ga 0.73 0.38 0.88", "N -1.07 -0.77 -0.82", "O -0.80 0.09 -1.62", "O -2.38 -1.09 -0.82", "O 1.38 1.89 0.16", "O 1.43 -1.12 0.18", "O -1.03 0.41 1.36", "Ga -3.12 -1.11 -2.70", "Ga -3.01 0.56 0.77", "Ga 0.36 -1.30 -3.23"]}, "Bader_charges_and_volumes_in_r²SCAN": "N +0.51 e and 6.8 Å³; Ga +1.95 e and 8.0 Å³; the perfect host's Ga +1.99 e and 7.7 Å³; the perfect host's O -1.33 e and 12.4 Å³", "elastic_dipole_eV": {"r²SCAN": [6.1, 9.6, 21.1, 2.2, 0.3, -1.6], "HSE06": [7.4, 11.1, 22.5, 2.2, 0.6, -1.6], "PBEsol": [5.4, 8.3, 19.7, 2.0, 0.1, -1.3]}, "relaxation_volume_Å3": {"r²SCAN": 9.9, "HSE06": 11.2, "PBEsol": 9.5}, "relaxation_volume_with_the_Fermi_level_at_the_conduction_band_Å3": {"r²SCAN": 31.5, "HSE06": 33.4, "PBEsol": 31.5}}, "saddle": {"charge": 3, "net_spin_μB": 0, "structure_in_r²SCAN": {"point_group_within_0.1_Å": "1", "in_words": "One N lies between the sites, with 1 O at 1.20 Å and 1 O at 1.37 Å. One Ga lies between the sites, with 3 O at 1.81 to 1.84 Å. One O has 1 N at 1.20 Å, and lies 0.76 Å from a site of O, which in the perfect crystal has 3 neighbours at a mean 1.91 Å. A site of Ga, which in the perfect crystal has 4 neighbours at a mean 1.84 Å, is empty, with 4 O at 1.78 to 1.96 Å from its middle. The host's other largest moves are O by 0.62 Å, Ga by 0.35 Å and Ga by 0.33 Å.", "nearest_atoms_Å": ["Ga 0.91 -0.13 1.46", "O -0.58 -0.46 -1.01", "N -0.78 0.70 -0.84", "O -2.05 1.03 -0.46", "O 1.50 -1.62 0.63", "O 1.48 1.40 0.65", "O -0.90 -0.13 1.81", "Ga 0.44 1.64 -2.74", "Ga -3.00 1.40 -2.25"]}, "Bader_charges_and_volumes_in_r²SCAN": "N +0.50 e and 7.5 Å³; Ga +1.96 e and 7.6 Å³; O -0.55 e and 10.8 Å³", "elastic_dipole_eV": {"r²SCAN": [4.7, 14.1, 18.4, -1.4, 0.2, 3.6], "HSE06": [6.2, 15.1, 19.5, -1.4, 0.6, 3.6], "PBEsol": [4.0, 12.6, 17.2, -1.3, -0.1, 3.3]}, "relaxation_volume_Å3": {"r²SCAN": 9.8, "HSE06": 11.0, "PBEsol": 9.4}, "relaxation_volume_with_the_Fermi_level_at_the_conduction_band_Å3": {"r²SCAN": 31.5, "HSE06": 33.3, "PBEsol": 31.3}}, "hop": {"largest_moves_between_its_ends": "N by (-0.2, 0.5, 0.9) Å and O by (-0.5, 0.7, -0.4) Å", "barrier_eV": {"r²SCAN": 0.62, "HSE06": 0.61, "PBEsol": 0.61}, "migration_dipole_eV": {"r²SCAN": [-1.4, 4.5, -2.7, -1.4, -0.1, 3.6], "HSE06": [-1.2, 4.0, -2.9, -1.4, 0.0, 3.6], "PBEsol": [-1.4, 4.3, -2.5, -1.3, -0.2, 3.3]}, "migration_volume_Å3": {"r²SCAN": -0.1, "HSE06": -0.1, "PBEsol": -0.1}, "slopes_of_the_barrier": {"meV_per_%_of_biaxial_strain": {"(0 0 1)": {"r²SCAN": -48, "HSE06": -46, "PBEsol": -45}}, "meV_per_%_of_strain_under_uniaxial_stress": {"[1 0 0]": {"r²SCAN": 19, "HSE06": 14, "PBEsol": 19}}}, "classical_rates_with_an_assumed_prefactor_of_1e13_per_s": {"at_400_°C": {"log10_of_hops_per_s": {"r²SCAN": 8.3, "HSE06": 8.5, "PBEsol": 8.5}, "factor_at_1_GPa_of_pressure": {"r²SCAN": 1.0, "HSE06": 1.0, "PBEsol": 1.0}, "range_of_the_methods_in_decades": 0.1}, "at_1000_°C": {"log10_of_hops_per_s": {"r²SCAN": 10.5, "HSE06": 10.6, "PBEsol": 10.6}, "factor_at_1_GPa_of_pressure": {"r²SCAN": 1.0, "HSE06": 1.0, "PBEsol": 1.0}, "range_of_the_methods_in_decades": 0.1}}}, "agreement_of_the_methods": "Each of the defect's volumes and slopes has 3 methods. Of the 6 that aren't close to zero, they agree on every sign, and their range is a median 11% of the largest size.", "series_in_r²SCAN": {"hydrostatic_pressure": {"volume_change_%": [-1.5, 0.0, 1.5], "pressure_GPa": [2.8, 0.0, -2.63], "lowest_form": {"mean_distance_from_N_to_its_2_nearest_O_Å": [1.278, 1.276, 1.273]}, "saddle": {"mean_distance_from_N_to_its_1_nearest_O_Å": [1.193, 1.195, 1.197]}, "barrier_eV": [0.623, 0.623, 0.624]}, "biaxial_strain_on_(0 0 1)": {"strain_%": [-2.0, -1.0, 0.0, 1.0, 2.0], "stress_GPa": [-6.97, -3.54, 0.0, 3.55, 7.05], "volume_change_per_unit_strain": 1.37, "lowest_form": {"mean_distance_from_N_to_its_2_nearest_O_Å": [1.277, 1.277, 1.276, 1.273, 1.269]}, "saddle": {"mean_distance_from_N_to_its_1_nearest_O_Å": [1.193, 1.194, 1.195, 1.198, 1.203]}, "barrier_eV": [0.741, 0.676, 0.623, 0.578, 0.541]}, "uniaxial_stress_along_[1 0 0]": {"strain_%": [-1.0, 0.0, 1.0], "stress_GPa": [-1.54, 0.0, 1.56], "volume_change_per_unit_strain": 0.38, "lowest_form": {"mean_distance_from_N_to_its_2_nearest_O_Å": [1.275, 1.276, 1.277]}, "saddle": {"mean_distance_from_N_to_its_1_nearest_O_Å": [1.196, 1.195, 1.195]}, "barrier_eV": [0.6, 0.623, 0.637]}}, "run_times": ["r²SCAN relaxation and search for lower states of the perfect supercell, in the DFT code (170 atoms): 139 s on 8 vCPUs (AMD EPYC).", "r²SCAN relaxation and search for lower states, in the DFT code (171 atoms): 287 s on 8 vCPUs (Intel Xeon).", "r²SCAN relaxations and searches for lower states under strain of the perfect supercell, in the DFT code, 3 runs (170 atoms): 254 to 506 s each on 8 vCPUs (AMD EPYC).", "r²SCAN relaxations and searches for lower states under strain, in the DFT code (171 atoms): 4,585 s on 8 vCPUs (Intel Xeon).", "r²SCAN saddle search and search for lower states, in the DFT code (171 atoms): 999 s on 8 vCPUs (AMD EPYC).", "r²SCAN saddle searches and searches for lower states under strain, in the DFT code (171 atoms): 6,549 s on 8 vCPUs (Intel Xeon).", "HSE06 relaxation and search for lower states of the perfect supercell, in the DFT code (170 atoms): 29 s on one H200.", "HSE06 relaxation and search for lower states, in the DFT code (171 atoms): 32 s on one H200.", "HSE06 saddle search and search for lower states, in the DFT code (171 atoms): 49 s on one H200.", "PBEsol relaxation and search for lower states of the perfect supercell, in the DFT code (170 atoms): 99 s on 8 vCPUs (AMD EPYC).", "PBEsol relaxation and search for lower states, in the DFT code (171 atoms): 133 s on 8 vCPUs (Intel Xeon).", "PBEsol saddle search and search for lower states, in the DFT code (171 atoms): 371 s on 8 vCPUs (Intel Xeon)."]}